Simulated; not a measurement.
{"formula": "Zn2AlCr3Se8", "space_group": "R-3m", "property": "lattice thermal conductivity", "of": {"temperature_K": 600}, "method": {"name": "the phonons' Boltzmann equation with three-phonon, four-phonon and isotope scattering but none by spins, and wave-like tunnelling between branches, on forces from r²SCAN", "program": "The DFT code, phono3py 4.13 and FourPhonon 1.3, with our own scripts for the force constants", "known_error": "In our test of r²SCAN near 300 K on 44 crystals that are bonded in three dimensions, it lay typically 13% above single crystals' measured values and 50% above polycrystals', and one in ten was off by a factor of 2. None of those was a metal or a magnet, or held hydrogen."}, "notes": ["The crystal is taken as perfectly ordered, and any mixing of its elements on one kind of site, as in a solid solution, would usually lower the conductivity, and greatly if their masses differ widely.", "The conductivity is a mean over directions, for the perfect lattice as it is at 0 K, whether or not that survives to this temperature.", "The force constants were fitted to the forces in 46 randomly displaced supercells, with Born charges found by perturbation theory with PBEsol+U, on the crystal as relaxed in that, with a U of 2.8 eV on Cr.", "The forces are those of the antiferromagnetic state that was calculated, at 0 K. Heat that the spins carry is left out, and so is their scattering of phonons. That scattering would lower the lattice's part, above all where the spins are disordered. In our test at 300 K, MnF₂, MnO and MnTe, and NiO and Fe₂O₃ with a U, came out at 0.7 to 1.4 times their measured conductivities, but Cr₂O₃ at 3.4 times.", "The strongest bonds set the cubic forces' share, which says little of a loosely held atom.", "The carriers' medians are weighted by the heat that each mode carries, and that of the free path needn't be the product of the other two. These medians follow whichever modes still carry the heat, so more scattering can raise them.", "Branches are counted from the lowest at each wavevector.", "The phonons' mesh has 729 wavevectors, and a listed mode's share of the heat is that of all its equivalent wavevectors together. The modes nearest Γ also stand for the longer waves that the mesh misses, so their shares, and those of the lowest frequencies, depend on the mesh.", "Tunnelling between branches is in the conductivity, and is left out of the shares of the heat and of the medians.", "An element's sites are numbered in the order in which the structure lists them.", "The heat capacity and the diffusivity too are the vibrations' alone.", "Wavevectors q are in the reciprocal axes of the conventional cell.", "The remaining notes are on the crystal's structure and ground state.", "r²SCAN can choose the wrong magnetic order, or give one to a crystal that really has none."], "caution": "The crystal's structure or ground state is in some doubt; see the notes after the results.", "values": {"conductivity_W_per_m_K": 5.4, "conductivity_by_axis_W_per_m_K": {"a": 5.5, "b": 5.5, "c": 5.3}, "isotopically_pure_conductivity_W_per_m_K": 5.5, "conductivity_in_100_nm_grains_W_per_m_K": 3.3, "frequency_below_which_heat_is_carried_in_100_nm_grains_cm-1": {"50%": 64, "90%": 134}, "percent_of_heat_by_the_lowest_three_branches_in_100_nm_grains": 72, "lattice_thermal_diffusivity_mm2_per_s": 2.8, "isochoric_heat_capacity_MJ_per_m3_K": 1.94, "heat_carriers": {"median_free_path_nm": 52, "median_speed_km_per_s": 2.6, "median_lifetime_ps": 16, "percent_of_heat_capacity_that_carries_half_the_heat": 0.84}, "frequency_below_which_heat_is_carried_cm-1": {"50%": 50, "90%": 118}, "percent_of_heat_by_frequency_cm-1": {"0 to 20": 11, "20 to 40": 28, "40 to 60": 24, "60 to 80": 18, "80 to 100": 6, "100 to 120": 4, "120 to 140": 4, "140 to 160": 2, "over 160": 3}, "percent_of_heat_by_branch": {"1": 22, "2": 34, "3": 26, "4": 2, "5": 1, "6": 1, "7 to 42": 14}, "modes_that_carry_the_most_heat": [{"branch": 3, "at": "q = (1/9, 0, 0)", "equivalent_wavevectors": 6, "frequency_cm-1": 29, "speed_km_per_s": 5.0, "lifetime_ps": 63, "percent_of_heat": 5.9}, {"branch": 2, "at": "q = (1/9, 0, 0)", "equivalent_wavevectors": 6, "frequency_cm-1": 16, "speed_km_per_s": 2.8, "lifetime_ps": 190, "percent_of_heat": 5.4}, {"branch": 2, "at": "q = (1/9, 0, 1/3)", "equivalent_wavevectors": 6, "frequency_cm-1": 25, "speed_km_per_s": 2.9, "lifetime_ps": 91, "percent_of_heat": 2.8}, {"branch": 1, "at": "q = (0, 1/9, 1/3)", "equivalent_wavevectors": 6, "frequency_cm-1": 24, "speed_km_per_s": 2.9, "lifetime_ps": 87, "percent_of_heat": 2.6}, {"branch": 1, "at": "q = (1/9, 0, 0)", "equivalent_wavevectors": 6, "frequency_cm-1": 14, "speed_km_per_s": 2.6, "lifetime_ps": 98, "percent_of_heat": 2.5}, {"branch": 2, "at": "q = (0, 1/9, 1/3)", "equivalent_wavevectors": 6, "frequency_cm-1": 24, "speed_km_per_s": 2.8, "lifetime_ps": 85, "percent_of_heat": 2.4}, {"branch": 3, "at": "q = (1/9, 0, 1/3)", "equivalent_wavevectors": 6, "frequency_cm-1": 41, "speed_km_per_s": 4.8, "lifetime_ps": 26, "percent_of_heat": 2.1}, {"branch": 3, "at": "q = (1/9, 1/9, 1/3)", "equivalent_wavevectors": 12, "frequency_cm-1": 56, "speed_km_per_s": 4.6, "lifetime_ps": 16, "percent_of_heat": 1.9}], "heat_capacity_weighted_anharmonic_linewidth_percent_of_frequency": 2.0, "cubic_forces_at_classical_thermal_displacements_percent_of_harmonic": 24, "four_phonon_percent_of_heat_carrying_phonons_scattering": 10, "tunnelling_percent_of_conductivity": 5}, "structure": {"cell": {"a": 7.462, "c": 18.253}, "sites": [["Zn", "6c", 0, 0, 0.3758], ["Al", "3a", 0, 0, 0], ["Cr", "9d", 0.5, 0, 0.5], ["Se", "6c", 0, 0, 0.2409], ["Se", "18h", 0.1542, 0.8458, 0.0866]], "relaxed_in": "r²SCAN", "starting_structure": "a calculated one, made by putting other elements into a structure from the Materials Project or the Crystallography Open Database and relaxing it with the learned potential PET-OMat"}, "ground_state": {"method": "r²SCAN", "program": "dft", "energy_above_hull_meV_per_atom": 6, "magnetic_order": "antiferromagnetic"}, "notes_on_the_results": {"notes": ["The conductivity would be 11% higher without four-phonon scattering, and 1% lower in the relaxation-time approximation.", "Our own correction for the longest sound waves, which phono3py's mesh samples poorly, gives 12% of the conductivity.", "The grains' walls are taken to scatter every phonon. The conductivity in grains includes 0.25 W/(m K) of tunnelling, which was calculated again with the walls' scattering added to the modes' widths.", "Tunnelling isn't calculated again for the mean values without four-phonon scattering and with one isotope of each element, but is held at 0.25 W/(m K).", "By the fitted force constants, the lowest optical mode at Γ is 95 cm⁻¹, moving the atoms mostly perpendicular to c, with 51% of its kinetic energy on Se (28% on Se2 and 23% on Se1), 32% on Zn and 12% on Cr; and the lowest mode of the waves that double the cell, at q = (0, 0, 3/2), is 53 cm⁻¹, moving the atoms mostly perpendicular to c, with 68% of its kinetic energy on Se (45% on Se2 and 23% on Se1) and 23% on Cr. A mode can be low because its atoms are heavy, so these shares needn't show which atom is held most loosely.", "A separate calculation of its harmonic spectrum, by frozen waves, found no imaginary mode at its own wavevectors.", "The remaining notes are on the crystal's structure and ground state.", "Without a U, the gap in r²SCAN of a compound with moments on an open d shell can be several times too narrow."]}, "run_times": {"this_property": ["Drawing of randomly displaced supercells: 2 s on 4 vCPUs (AMD EPYC).", "r²SCAN single point, 50 runs (spin-polarised): from 50 s (84 atoms, 6 k-points) to 2.7 min (140 atoms, 2×2×2 k-mesh) on 16 vCPUs, summing to 80 min.", "PBEsol+U single point (28 atoms, 25 k-points, spin-polarised): 16 s on 4 vCPUs (AMD EPYC).", "PBEsol+U single point, 2 runs (28 atoms, spin-polarised): 9 s (64 k-points) and 26 s (128 k-points) on 16 vCPUs (AMD EPYC).", "PBEsol+U relaxation (28 atoms, 32 k-points, spin-polarised, 5 steps): 17 s on 16 vCPUs (AMD EPYC).", "PBEsol+U single point with band energies, 2 runs (28 atoms, 64 k-points, spin-polarised): 24 s (bands at 20 k-points) and 30 s (bands at 40 k-points) on 16 vCPUs (AMD EPYC).", "PBEsol+U DFPT permittivity and Born charges with their ground state (28 atoms, 49 k-points, further k-points of its own for the field's response, spin-polarised): 1.8 min on 16 vCPUs (AMD EPYC).", "phono3py and FourPhonon, phonon Boltzmann transport with three-phonon scattering and randomly sampled four-phonon processes, after a fit of force constants to given forces (14 atoms, 729 three-phonon q-points): 5.0 min on 16 vCPUs (AMD EPYC).", "Together these used 24 vCPU-hours."]}}